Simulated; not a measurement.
{"formula": "Rb6CaO4", "space_group": "P6_3mc", "property": "relaxed structure and formation energy", "method": {"name": "r²SCAN", "program": "dft", "known_error": "On oxides and halides in our tests, it missed measured formation enthalpies by 0.07 eV per atom and volumes by 1% on average. Its competing phases and elements may have used any of our builds. Put on one zero, their energies agreed within 0.13 meV per atom in nine of ten, but about one magnetic run in fifty ended in another state."}, "notes": ["A learned potential took the relaxation's first steps, and DFT finished it. No distortion of lower symmetry was looked for, except any that an order of spins or orbitals brings, so the crystal may be unstable against one.", "The hull is built from a list of measured and predicted phases of these elements, in the same method. Most of those were relaxed by a learned potential and then loosely by DFT, which in a few left the potential's cell as it was.", "A label such as Rb1 counts that element's sites, in the structure's order.", "The formation energy is relative to bcc Rb, fcc Ca and O₂ molecules.", "Our list of phases has no other structure of this formula, so none was compared.", "The gap in r²SCAN is typically 20 to 30% too narrow, by our tests."], "structure": {"cell": {"a": 9.153, "c": 6.943}, "sites": [["Rb", "6c", 0.1402, 0.8598, 0], ["Rb", "6c", 0.4631, 0.5369, 0.321], ["Ca", "2b", "1/3", "2/3", 0.7217], ["O", "2b", "1/3", "2/3", 0.0431], ["O", "6c", 0.197, 0.803, 0.6154]], "relaxed_in": "r²SCAN", "before_relaxation": {"source": "a guess, made by putting other elements into another crystal's structure, and relaxing or resizing it with learned potentials", "space_group": "P6_3mc", "cell": {"a": 9.18, "c": 6.948}, "sites": [["Rb", "6c", 0.1394, 0.8606, 0], ["Rb", "6c", 0.4625, 0.5375, 0.3239], ["Ca", "2b", "1/3", "2/3", 0.7245], ["O", "2b", "1/3", "2/3", 0.0446], ["O", "6c", 0.1982, 0.8018, 0.6156]]}}, "values": {"formation_energy_eV_per_atom": -1.454, "energy_above_hull_meV_per_atom": 0, "cohesive_energy_eV_per_atom": 3.08, "band_gap_eV": 2.03, "gap_is_direct": true, "least_direct_gap_eV": 2.03, "density_g_per_cm3": 4.07, "volume_Å3_per_atom": 22.9, "magnetic_order": "none", "dimensions_of_bonding": 3, "is_polar": true, "nearest_neighbours_Å": {"Ca–O": 2.23, "Rb–O": 2.82}, "neighbours": {"Rb1": "4 O (1 at 2.82, 2 at 2.90 and 1 at 3.08 Å) [RbO₄, with angles of 77, 102, 110 and 138°]", "Rb2": "5 O (1 at 2.82, 2 at 2.94 and 2 at 3.19 Å) [distorted RbO₅ square pyramid; 1 more O at 3.58 Å]", "Ca": "4 O (1 at 2.23 and 3 at 2.28 Å) [CaO₄ tetrahedron]", "O1": "1 Ca at 2.23 Å and 6 Rb (3 at 2.82 and 3 at 3.08 Å)", "O2": "1 Ca at 2.28 Å and 7 Rb at 2.82 to 3.19 Å"}, "shortest_distances_of_other_pairs_Å": {"Rb–Ca": 3.3, "Rb–Rb": 3.38}, "lowest_mixture_of_other_formulas": [{"formula": "Rb2O", "space_group": "Fm-3m", "share_of_atoms": 0.818, "formation_energy_eV_per_atom": -1.059, "structure_is_from": "the Materials Project"}, {"formula": "CaO", "space_group": "Fm-3m", "share_of_atoms": 0.182, "formation_energy_eV_per_atom": -3.219, "structure_is_from": "the Materials Project"}], "energy_above_that_mixture_meV_per_atom": -2}, "notes_on_the_results": {"notes": ["The relaxed crystal is itself among the listed phases, one built by analogy with a form of Rb₆CaSe₄.", "No moments survive from a start with parallel spins.", "The band gap is direct, at Γ."]}, "run_times": {"relaxation_and_ground_state": ["The learned potential PET-MAD, first guess at the structure, which DFT may not use (22 atoms): 10 s on 4 vCPUs (AMD EPYC).", "r²SCAN single point, 2 runs (22 atoms): 51 s (36 k-points, spin-polarised) and 83 s (96 k-points) on 4 vCPUs (Intel Xeon).", "r²SCAN relaxation (22 atoms, 36 k-points, 5 steps): 14 s on 16 vCPUs (Intel Xeon).", "r²SCAN single point with band energies (22 atoms, 36 k-points, bands at 40 k-points): 17 s on 16 vCPUs (AMD EPYC).", "r²SCAN single point with band energies (22 atoms, 36 k-points, bands at 3 k-points): 18 s on 4 vCPUs (AMD EPYC).", "Together these used 19 vCPU-minutes."]}}